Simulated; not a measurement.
{"formula": "CaAgCu2F8", "space_group": "I-4", "property": "magnetic ground state among collinear orders", "method": {"name": "r²SCAN+U (U = 3 eV on Cu)", "program": "dft", "known_error": "It can choose the wrong order, or give one to a crystal that really has none, and on three antiferromagnets of divalent Cu in our tests, r²SCAN with a U made the strongest coupling 1.3 to 1.9 times the measured one. Its competing phases and elements may have used any of our builds. Put on one zero, their energies agreed within 0.13 meV per atom in nine of ten, but about one magnetic run in fifty ended in another state."}, "notes": ["The moments are spins alone, and a site's is that within a sphere whose radius is about 0.4 of its atom's shortest bond.", "A label such as Cu1 counts that element's sites, in the structure's order.", "Where Cu is beyond divalent, the gap and the moments can be false: r²SCAN with a U gave both to LaCuO₃, whose films are paramagnetic metals (Wang et al., arXiv:2504.07369, 2025)."], "caution": "Some of these results are doubtful; see the notes after them.", "values": {"magnetic_order": "ferrimagnetic", "kind_of_order_is_decided_in_this_method": false, "net_moment_μB_per_formula_unit": 1.0, "magnetisation_T": 0.076, "site_moments_μB": {"Ag": 0.6, "Cu1": -0.76, "Cu2": 0.79, "F1": 0.03, "F2": 0.05}, "list_of_orders": [{"order": "the ground state's order (spins opposed in none of the Ag–Cu2 pairs at 3.77 Å, all of the Cu1–Cu2 pairs at 3.77 Å and all of the Ag–Cu1 pairs at 3.81 Å)", "energy_meV_per_magnetic_atom": -0.9}, {"order": "spins opposed in half of the Ag–Cu2 pairs at 3.77 Å, half of the Cu1–Cu2 pairs at 3.77 Å and all of the Ag–Cu1 pairs at 3.81 Å", "energy_meV_per_magnetic_atom": -0.4}, {"order": "Ag opposed to Cu (spins opposed in all of the Ag–Cu2 pairs at 3.77 Å, none of the Cu1–Cu2 pairs at 3.77 Å and all of the Ag–Cu1 pairs at 3.81 Å)", "energy_meV_per_magnetic_atom": 0}]}, "structure": {"cell": {"a": 5.388, "c": 10.565}, "sites": [["Ag", "2a", 0, 0, 0], ["Ca", "2c", 0, 0.5, 0.25], ["Cu", "2b", 0, 0, 0.5], ["Cu", "2d", 0, 0.5, 0.75], ["F", "8g", 0.1612, 0.297, 0.4502], ["F", "8g", 0.163, 0.7894, 0.8032]], "relaxed_in": "r²SCAN+U (U = 3 eV on Cu)", "starting_structure": "a calculated one from the Alexandria database"}, "ground_state": {"method": "r²SCAN+U", "program": "dft", "energy_above_hull_meV_per_atom": 109}, "notes_on_the_results": {"notes": ["By their coarse meshes of k-points, the list's energies can be several meV off.", "The magnetic order is undecided, since the lowest states are too close to rank with confidence. One of them has opposed spins and no net moment, and the values are for another. Spins are opposed in all of the Cu1–Cu2 pairs at 3.77 Å and in all of the Ag–Cu1 pairs at 3.81 Å.", "This is the lowest state found from 13 collinear starts. The list's distances and energies, per Ag or Cu atom, are from rougher runs with fewer k-points, on the structure relaxed from parallel spins. With the full k-points, and relaxed only where that promised a gain, this state lies 0.9 meV per Ag or Cu atom below the state that parallel spins led to. Relaxing this order promised next to no gain, so its structure is the one to which the parallel start relaxed. Some spins of a parallel start turned over by themselves, so there is no relaxed parallel state to compare with. The list leaves out further states, from +2.6 up.", "The electrons with a U may settle in several states, and this is the lowest that a search found in this cell.", "The crystal has moments on Ag, which has no U, and in our tests on such compounds the gap in r²SCAN+U was typically a third of HSE06's."]}}